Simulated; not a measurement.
{"formula": "KAu(IO3)4", "space_group": "C2", "property": "point defect", "of": {"defect": "F on O's site", "site": ["O", "4c", 0.0263, 0.4297, 0.1983]}, "method": {"name": "HSE06 supercell at one k-point, with the atoms held where r²SCAN left them after a search in PBEsol, and corrected for its size", "program": "VASP 6.6.1, with our DFT code for the band gap and the permittivities, and pydefect 0.10.1 for the correction"}, "notes": ["Only the nearest neighbours are listed, so longer bonds may be left out.", "The remaining notes are on the crystal's structure and ground state.", "In our tests on compounds of Rh, Ir, Pd, Pt or Au with oxygen or a halogen, the gap in r²SCAN was typically 30 to 50% narrower than HSE06's, which may itself be too wide."], "caution": "Some of these results are doubtful; see the notes after them.", "structure": {"cell": {"a": 13.477, "b": 5.485, "c": 8.373, "beta": 108.96}, "sites": [["K", "2a", 0, -0.008, 0], ["Au", "2b", 0, 0.8187, 0.5], ["I", "4c", 0.1533, 0.506, 0.3423], ["I", "4c", 0.1786, 0.5553, 0.8341], ["O", "4c", 0.0263, 0.4297, 0.1983], ["O", "4c", 0.1029, 0.8366, 0.7308], ["O", "4c", 0.1177, 0.82, 0.4043], ["O", "4c", 0.15, 0.3466, 0.5291], ["O", "4c", 0.1984, 0.1473, 0.1888], ["O", "4c", 0.1962, 0.6819, 0.0409]], "relaxed_in": "r²SCAN", "starting_structure": "a calculated one from the Materials Project"}, "values": {"host_band_gap_eV": 3.74, "stable_charges": null, "transition_levels": [{"charges": "+1/-1", "above_valence_band_eV": null, "below_conduction_band_eV": null}]}, "ground_state": {"method": "r²SCAN", "program": "our DFT code", "energy_above_hull_meV_per_atom": 0, "magnetic_order": "none"}, "notes_on_the_results": {"notes": ["Charges from +1 to −1 were calculated, in a supercell of 72 atoms whose images lie 10.0 Å apart. There, at one mean-value k-point, away from Γ, VASP relaxed 13 defect structures with PBEsol, and then, with r²SCAN, the best at each charge that the defect held. A relaxation stops, often at its first step in the second functional, once it is predicted to gain under 4 meV more in the first or 8 meV in the second, and that gain is counted. One that runs out of steps may have up to 50 meV left. The size correction (after Kumagai and Oba) uses a static permittivity of 6.8 to 11.2 by axis. Of three sites it is on the one that is lowest at a charge of +1, by 0.14 and 0.39 eV in PBEsol. Its other charges were started only there, and on another site its levels may differ. Of the six sites that O has, only three were calculated.", "VASP then ran HSE06 on three of the defect's structures and on the perfect cell, with the atoms held. Those are the states that were stable in r²SCAN or might become so, and the hybrid hasn't tested any other charge. The valence-band top is the perfect cell's highest level, moved by r²SCAN's step from its k-point to the true top, and the gap of 3.7 eV is HSE06's by our DFT code. These values leave out spin–orbit coupling, which widens the ground state's gap by 0.02 eV.", "The study in r²SCAN has these doubts. At a charge of −1, but for the move of the conduction-band bottom to HSE06's, electrons are bound hardly more deeply than in the perfect crystal, if at all, and may lie on the host. So that charge isn't counted. Whether a charge more negative than +1 is stable isn't known, since that turns on an energy that this method can't give. The hybrid ran only on its structures, so a level beside a charge of −1 isn't settled here either.", "As the Fermi level rises through the gap, the defect's charge seems to go from +1 to −1. (+1/−1) isn't settled, and came out 2.69 eV above the valence-band top and 1.05 eV below the conduction-band bottom. It takes more than one electron at once (negative U), and there the charge 0 lies 0.24 eV higher.", "Counting from the valence-band top, the study from r²SCAN's energies, in the same gap, has (+1/−1) at 2.63 eV. Not all of that study's levels are settled.", "At a charge of +1, it has 1 I at 1.96 Å, where O had 1 I at 1.79 Å, and lies 0.3 Å off the site. At a charge of −1, it has 1 I at 2.09 Å and 1 K at 2.73 Å, where O had 1 I at 1.79 Å and 1 K at 2.87 Å (of which 1 I is now 3.03 Å away), and lies 1.1 Å off the site.", "HSE06 often makes so wide a gap too narrow, by a few tenths of an eV or, in the widest, by over 2 eV, so levels may lie further from one edge or both than is given, and one just inside the true gap may be missed.", "Another form of this crystal is 2 meV per atom lower, so this one may be unstable to a distortion that this supercell can't hold."], "on_the_method": {"known_error": "Twenty donors' levels were 0.13 eV from measured ones on average, but the eight deeper than 0.1 eV were 0.3 off and the worst 1.2."}}, "run_times": {"this_property": ["Our DFT code, r²SCAN single point (18 atoms, 36 k-points): 22 s on 4 vCPUs (Intel Xeon).", "Our DFT code, HSE06 single point with band energies (18 atoms, 36 k-points, bands at 3 k-points): 4.1 min on 16 vCPUs (Intel Xeon).", "Our DFT code, r²SCAN single point with band energies (18 atoms, 72 k-points, bands at 4 k-points): 38 s on 4 vCPUs (Intel Xeon).", "Our DFT code, r²SCAN DFPT Γ-point phonons, permittivity and Born charges with their ground state (18 atoms, 50 k-points, further k-points of its own for the field's response): 96 s on 16 vCPUs (Intel Xeon).", "pydefect, finite-size charge corrections, 14 runs: 2 to 4 s each on 4 vCPUs, summing to 37 s.", "Its runs, timed or not, include those on the perfect crystal, and the semilocal search for the defect's structures."]}}